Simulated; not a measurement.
{"material": "amorphous Bi₅₄La₂₆Hf₂₀ oxide", "nominal_atomic_percent": {"Bi": 20.77, "Hf": 7.69, "La": 10.0, "O": 61.54}, "how_its_cells_were_made": "The learned potential PET-MAD-S 1.6 cooled 6 melts of about 100 atoms (starting temperature 4300 to 4500 K) at 95 to 98 K/ps, with its pressure corrected to DFT's, to 45% of their starting temperature, and then to 300 K in a few ps. VASP, in r²SCAN+rVV10 without spin, then relaxed each glass's atoms and volume at 0 K. Springs kept the hot anions from pairing. So fast a quench leaves more disorder than a real glass has, and the composition may really crystallise or unmix.", "cell": "Number 5 of 6. One cell's values scatter about the glass's.", "atoms_in_the_cell": {"Bi": 22, "Hf": 7, "La": 10, "O": 62}, "structure": {"method": "A learned potential's quench, last relaxed in r²SCAN+rVV10 by our DFT code.", "cubic_cell_side_angstrom": 11.994, "positions_angstrom": {"Bi": [[5.23, 10.31, 2.94], [9.58, 7.0, 0.04], [9.7, 5.6, 8.5], [9.21, 7.8, 4.87], [9.05, 3.51, 11.25], [7.39, 3.46, 3.46], [2.34, 1.18, 7.59], [0.9, 2.41, 0.45], [4.97, 10.0, 7.07], [1.73, 3.17, 3.9], [2.82, 5.45, 1.4], [9.29, 9.73, 2.06], [0.65, 7.47, 10.97], [1.43, 11.23, 1.76], [10.62, 1.27, 9.19], [3.7, 7.05, 4.4], [3.62, 4.16, 6.52], [7.12, 0.6, 9.07], [10.91, 10.52, 11.17], [6.77, 6.96, 8.04], [6.17, 6.42, 11.56], [4.14, 0.21, 11.08]], "Hf": [[0.32, 8.24, 2.6], [1.22, 10.29, 8.4], [5.21, 1.15, 5.61], [10.48, 1.59, 2.91], [4.43, 1.43, 2.41], [3.59, 8.63, 0.42], [0.76, 4.3, 9.18]], "La": [[10.54, 3.19, 6.02], [7.03, 3.48, 7.53], [8.24, 11.95, 4.79], [2.07, 10.39, 5.05], [11.03, 4.96, 2.49], [3.32, 6.96, 8.53], [7.53, 0.58, 1.03], [7.46, 9.46, 10.64], [0.37, 6.86, 6.25], [9.8, 9.65, 7.79]], "O": [[0.94, 6.44, 9.13], [3.99, 7.3, 1.92], [0.17, 9.02, 7.27], [7.41, 10.6, 2.8], [3.29, 10.52, 11.8], [8.7, 11.33, 9.3], [0.86, 9.42, 10.23], [3.71, 11.94, 6.24], [5.49, 8.43, 11.71], [1.98, 9.13, 1.58], [9.67, 3.63, 3.8], [7.54, 1.54, 10.91], [0.34, 2.35, 8.38], [2.74, 6.3, 6.28], [5.79, 11.22, 10.08], [5.64, 0.19, 3.77], [5.39, 5.09, 7.0], [6.58, 11.86, 6.42], [4.1, 2.27, 4.24], [10.75, 4.24, 9.99], [1.25, 3.89, 1.94], [7.81, 7.03, 10.46], [3.03, 5.11, 3.51], [8.75, 5.11, 0.68], [11.25, 7.76, 4.39], [8.0, 4.3, 9.54], [8.84, 10.67, 0.17], [1.31, 4.01, 11.08], [10.45, 7.15, 2.1], [10.0, 8.94, 10.18], [0.54, 1.47, 2.88], [9.12, 9.81, 5.43], [9.98, 11.88, 2.14], [1.05, 6.55, 1.68], [11.54, 4.92, 7.5], [9.87, 7.37, 6.8], [1.14, 11.65, 6.78], [2.79, 7.37, 11.12], [7.43, 8.96, 8.3], [2.51, 11.88, 9.21], [3.11, 11.54, 3.03], [8.31, 1.67, 2.89], [2.64, 4.4, 8.39], [11.36, 9.21, 0.85], [2.99, 1.88, 1.14], [4.5, 9.58, 4.95], [11.39, 11.32, 8.77], [8.85, 4.65, 6.77], [5.25, 11.98, 1.08], [2.89, 9.32, 7.65], [0.43, 10.23, 3.34], [1.83, 8.0, 4.25], [4.86, 2.33, 7.23], [9.3, 1.82, 7.71], [6.99, 2.38, 5.27], [5.12, 7.82, 7.13], [0.18, 4.5, 4.63], [5.99, 2.55, 1.96], [10.27, 1.14, 4.86], [10.76, 2.87, 1.22], [5.33, 6.49, 9.62], [8.11, 8.18, 0.87]]}}, "density": {"method": "The volume that VASP's r²SCAN+rVV10 gave after the learned potential's quench.", "known_error": "It was 4% from the measured density (root mean square) in 45 oxide glasses and dense films.", "g_per_cm3": 7.92}, "thermal_conductivity": {"method": "Calculated by the harmonic theory of Allen and Feldman, in r²SCAN+rVV10 without spin, by our plane-wave PAW DFT code. That relaxed the cell's atoms again at its volume, to 0.003 eV/Å, and found its force constants by perturbation theory, at 500 eV and Γ. They were interpolated to 4×4×4 wavevectors, with the long-ranged forces of the Born charges. A mode's diffusivity sums its couplings to the others by the heat flux, and we gave that sum's delta function a Gaussian's standard deviation of 0.8 meV, which is four spacings of the lower half of the modes. The modes have Bose–Einstein statistics, and the structure is frozen at every temperature. Anharmonicity, the long free paths of sound waves, any electrons' heat and a film's interfaces are left out.", "known_error": "It usually reads low, and it failed its check on films. For about 55 bulk oxide glasses at room temperature, it gave a median 0.8 of the measured value, and 0.65 to 1.1 for eight in ten. About a quarter of those were measured as diffusivities, which we multiplied by our own heat capacities. For 19 oxide and nitride films the median was 0.8 too, but that range was 0.5 to 1.6, and it predicted the changes between one laboratory's films no better than assuming none. In–Zn and In–Ga–Zn oxides read 0.45 to 0.75, and no oxide of Hf or Zr could be checked. Other temperatures are nearly unchecked, and the cold values can be much lower still, as Si₃N₄'s was at 100 K.", "at_300_k_w_per_m_k": 0.567, "along_x_y_and_z_at_300_k_w_per_m_k": [0.613, 0.552, 0.534], "by_temperature_w_per_m_k": {"100 K": 0.315, "150 K": 0.414, "200 K": 0.485, "250 K": 0.534, "300 K": 0.567, "400 K": 0.606, "500 K": 0.626, "600 K": 0.638}}, "dielectric_response": {"method": "Perturbation theory in r²SCAN+rVV10 by our DFT code, on a shifted 2×2×2 mesh, with the ions' part from the harmonic modes at Γ. One soft mode can dominate that part in a cell.", "known_error": "These weren't themselves checked against measurements. In 356 oxide cells both constants were a median 2% above those of a method in VASP, whose static constant erred by about 25% against measured oxides. That one was 1.6 to 1.8 times too high for five of nine films with much La or Zr, and only 0.4 to 0.6 of the four highest measured constants, those of Nb₂O₅, SrTa₂O₆, LaLuO₃ and a bismuth borate.", "electronic_dielectric_constant": 4.77, "static_dielectric_constant": 25.8, "mean_born_charges_e": {"Bi": 3.78, "Hf": 5.06, "La": 4.21, "O": -2.59}}, "run_times": ["r²SCAN+rVV10 relaxation, perturbation theory with a field and Allen–Feldman sums in our DFT code (101 atoms): 1,015 s on 16 vCPUs (AMD EPYC)."]}